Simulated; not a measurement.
{"formula": "CePdGa6", "space_group": "P4/mmm", "property": "surface energy and work function", "of": {"face": "(1 0 0)", "terminations": ["CePdGa2, with 4 Ga at 2.19 Å beneath it as cut", "4 Ga, with CePdGa2 at 2.19 Å beneath it as cut"]}, "method": {"name": "r²SCAN on a slab", "program": "dft"}, "notes": ["The cut breaks 17.6 Ce–Ga (3.31 to 3.39 Å), 17.6 Ga–Ga (2.59 to 3.09 Å) and 5.9 Pd–Ga (2.57 Å) bonds per nm², for the two new faces together.", "The slab's two sides differ, so its energy and stress are their means, and any pair of numbers is in the order of the terminations.", "The slab is bare and stoichiometric. A learned potential (PET-OMat) chose its cut and starting positions, from which r²SCAN relaxed it, with its middle held.", "The remaining notes are on the crystal's structure and ground state.", "r²SCAN leaves the 4f electron of trivalent Ce at the Fermi level, which can make an insulator a metal. A partly filled 4f shell has several states in r²SCAN, and a calculation can end in one that is up to 0.1 eV per atom above the lowest.", "r²SCAN can give a metal moments that are too large, or that the real one lacks, and can choose the wrong order."], "caution": "Some of these results are doubtful; see the notes after them.", "structure": {"cell": {"a": 4.363, "c": 7.866}, "sites": [["Ce", "1a", 0, 0, 0], ["Pd", "1b", 0, 0, 0.5], ["Ga", "2h", 0.5, 0.5, 0.1522], ["Ga", "4i", 0, 0.5, 0.3282]], "relaxed_in": "r²SCAN", "starting_structure": "a calculated one from the Materials Project", "slab": {"atoms": 48, "thickness_A": 13.1, "surface_cell": {"a": 8.69, "b": 8.99, "gamma": 118.9}}}, "values": {"mean_surface_energy_J_per_m2": null, "work_function_eV": null}, "ground_state": {"method": "r²SCAN", "program": "dft", "energy_above_hull_meV_per_atom": 0, "magnetic_order": "ferromagnetic", "kind_of_order_is_decided_in_this_method": false}, "notes_on_the_results": {"notes": ["Those differ slightly, which adds to the error of any difference between the runs, and can by itself fail a check.", "The slab, or the cell that it's set against, may not have kept the crystal's state of spins and orbitals. So its figures are unreliable, and none is given as a value.", "The remaining notes are on the crystal's structure and ground state.", "The magnetic order is undecided, since the lowest states are too close to rank with confidence.", "A distortion to a lower symmetry strains the crystal by up to 0.5%, which is averaged out in the structure that is given."], "on_the_method": {"known_error": "None applies, since it gives no value."}}, "run_times": {"this_property": ["The learned potential PET-OMat, first guess at the structure, which DFT may not use (16 atoms): 9 s on 4 vCPUs (AMD EPYC).", "The learned potential PET-OMat, screening and relaxations of candidate slabs, 3 runs (at most 96 atoms): from 36 s (1 face) to 5.7 min (12 faces) on 16 vCPUs, summing to 8.7 min.", "r²SCAN relaxation in a fixed cell (64 atoms, 15 k-points, spin-polarised, cell with vacuum, 10 steps): 20 min on 16 vCPUs (Intel Xeon).", "r²SCAN single point, 2 runs (spin-polarised): 9.0 min (16 atoms, 805 k-points) and 18 min (64 atoms, 35 k-points, cell with vacuum) on 16 vCPUs (Intel Xeon).", "r²SCAN relaxation in a fixed cell, 2 runs (spin-polarised, cell with vacuum): 19 min (32 atoms, 45 k-points, 5 steps) and 61 min (48 atoms, 25 k-points, 6 steps) on 16 vCPUs (Intel Xeon).", "r²SCAN single point, 4 runs (spin-polarised): from 6.1 min (16 atoms, 735 k-points) to 73 min (48 atoms, 49 k-points, cell with vacuum) on 16 vCPUs (Intel Xeon), summing to 1.8 h.", "Together these used 64 vCPU-hours.", "These runs were for 3 cuts of its faces together."]}}